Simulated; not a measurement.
{"formula": "Hf2Be17", "space_group": "P6_3/mmc", "property": "Bader charges", "method": {"name": "r²SCAN, with Bader's analysis of the density", "program": "our DFT code", "known_error": "In our tests on over 100 crystals, our DFT code's and VASP's mean charges of an element differed by 0.01 e in the median, and by about 0.3 e at most, in perchlorates, where our DFT code's match a calculation with all the electrons."}, "notes": ["A Bader charge is not an oxidation state: in a salt it's usually smaller, and in an alloy it also counts how the atoms share the space.", "Our own script averages the atoms' charges, and gives any maximum of the density on a bond between two like atoms of a non-metal or metalloid to those atoms.", "Electrons between the atoms, as in an electride, count as an atom's unless the density has a maximum there.", "The values leave out spin–orbit coupling."], "caution": "Some of these results are doubtful; see the notes after them.", "structure": {"cell": {"a": 7.461, "c": 7.278}, "sites": [["Hf", "2b", 0, 0, 0.25], ["Hf", "2c", "1/3", "2/3", 0.25], ["Be", "4f", "1/3", "2/3", 0.6057], ["Be", "6g", 0.5, 0, 0], ["Be", "12j", 0.3775, 0.0459, 0.25], ["Be", "12k", 0.165, 0.33, 0.0127]], "relaxed_in": "r²SCAN", "starting_structure": "a calculated one from the Materials Project"}, "values": {"mean_charges_e": {"Hf": 1.37, "Be": null}, "mean_basin_volumes_Å3": {"Hf": 14.1, "Be": 4.8}, "electrons_outside_the_atoms_per_formula_unit": null}, "ground_state": {"method": "r²SCAN", "program": "our DFT code", "energy_above_hull_meV_per_atom": 0, "magnetic_order": "none"}, "notes_on_the_results": {"notes": ["The density has maxima away from the nuclei, whose 17.33 electrons per formula unit belong to no atom.", "Some are so faint that a small change of the density could remove them. Be has +0.86 e with them and about −0.16 without, so its charge is not settled.", "The basins leave out 38% of the cell, where the density is under 0.001 electrons per bohr³ or belongs to no atom."]}, "run_times": {"this_property": ["Our DFT code, r²SCAN single point with Bader charges (38 atoms, 7×7×7 k-mesh): 5.3 min on 16 vCPUs (AMD EPYC)."]}}